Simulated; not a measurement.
{"formula": "Sr2AcPaP4", "space_group": "P2/m", "property": "relaxed structure and formation energy", "method": {"name": "r²SCAN+rVV10", "program": "dft", "known_error": "On compounds of Pa to Cm in our tests, with or without rVV10, it missed over 50 measured formation enthalpies by 0.07 to 0.08 eV per atom and 147 volumes by 2.2% on average."}, "notes": ["A learned potential took the relaxation's first steps, and DFT finished it. No distortion of lower symmetry was looked for, except any that an order of spins or orbitals brings, so the crystal may be unstable against one.", "The values with spin–orbit coupling rest on a further run, with no atom moved. All the others leave it out. With Pa to Cm we haven't tested the coupling's effect on the formation energy against measurement, and it can differ much between functionals and between programs.", "The hull is built from a list of measured and predicted phases of these elements, in the same method. Most of those were relaxed by a learned potential and then loosely by DFT, which in a few left the potential's cell as it was.", "In our tests the cohesive energies of Th to Cm missed by up to 1 eV per atom.", "A label such as Sr1 counts that element's sites, in the structure's order.", "Our list of phases has no other structure of this formula, so none was compared.", "Few compounds of Pa have been made, so a missing competing phase is likelier than usual.", "Actinium and protactinium have no stable isotopes, so this crystal is radioactive."], "caution": "Some of these results are doubtful; see the notes after them.", "structure": {"cell": {"a": 7.412, "b": 4.285, "c": 7.444, "beta": 109.36}, "sites": [["Sr", "1a", 0, 0, 0], ["Sr", "1f", 0, 0.5, 0.5], ["Ac", "1e", 0.5, 0.5, 0], ["Pa", "1g", 0.5, 0, 0.5], ["P", "2m", 0.2728, 0, 0.7289], ["P", "2n", 0.2805, 0.5, 0.2811]], "relaxed_in": "r²SCAN+rVV10", "before_relaxation": {"source": "a calculated one from the Alexandria database", "space_group": "P2/m", "cell": {"a": 7.432, "b": 4.297, "c": 7.46, "beta": 109.41}, "sites": [["Sr", "1a", 0, 0, 0], ["Sr", "1f", 0, 0.5, 0.5], ["Ac", "1e", 0.5, 0.5, 0], ["Pa", "1g", 0.5, 0, 0.5], ["P", "2m", 0.2742, 0, 0.7288], ["P", "2n", 0.2825, 0.5, 0.2823]]}}, "values": {"formation_energy_eV_per_atom": -1.478, "energy_above_hull_meV_per_atom": 42, "cohesive_energy_eV_per_atom": 5.07, "band_gap_eV": 0.53, "gap_is_direct": false, "least_direct_gap_eV": 0.69, "density_g_per_cm3": 5.64, "volume_Å3_per_atom": 27.88, "magnetic_order": "none", "formation_energy_with_spin_orbit_eV_per_atom": -1.487, "band_gap_with_spin_orbit_eV": 0.5, "least_direct_gap_with_spin_orbit_eV": 0.61, "dimensions_of_bonding": 3, "is_polar": false, "nearest_neighbours_Å": {"Pa–P": 2.76, "Ac–P": 3.04, "Sr–P": 3.04}, "neighbours": {"Sr1": "6 P (4 at 3.23 and 2 at 3.30 Å) [SrP₆ octahedron, angles 83 to 97°]", "Sr2": "6 P (2 at 3.04 and 4 at 3.05 Å) [SrP₆ octahedron, angles 82 to 98°]", "Ac": "6 P (4 at 3.04 and 2 at 3.05 Å) [AcP₆ octahedron, angles 81 to 99°]", "Pa": "6 P (2 at 2.76 and 4 at 2.85 Å) [PaP₆ octahedron, angles 83 to 97°]", "P1": "1 Pa at 2.76 Å, 2 Ac at 3.04 Å and 3 Sr (2 at 3.05 and 1 at 3.30 Å)", "P2": "2 Pa at 2.85 Å, 3 Sr (1 at 3.04 and 2 at 3.23 Å) and 1 Ac at 3.05 Å"}, "lowest_mixture_of_other_formulas": [{"formula": "Sr2PaP3", "space_group": "C2/m", "share_of_atoms": 0.75, "formation_energy_eV_per_atom": -1.445, "structure_is_from": "Alexandria"}, {"formula": "AcP", "space_group": "Fm-3m", "share_of_atoms": 0.25, "formation_energy_eV_per_atom": -1.746, "structure_is_by_analogy": true}], "energy_above_that_mixture_meV_per_atom": 42}, "notes_on_the_results": {"notes": ["With a gap as narrow as this crystal's, r²SCAN+rVV10 can put the wrong valley lowest, as it does in Ge.", "Through its 6 P, Sr1 shares edges with 6 Sr, 4 Ac and 2 Pa, and corners with 6 Pa. Through its 6 P, Sr2 shares edges with 6 Sr, 2 Ac and 4 Pa, and corners with 6 Ac. Through its 6 P, Ac shares edges with 6 Sr, 2 Ac and 4 Pa, and corners with 6 Sr. Through its 6 P, Pa shares edges with 6 Sr, 4 Ac and 2 Pa, and corners with 6 Sr.", "The formation energy is relative to fcc Sr (ferromagnetic in r²SCAN+rVV10, unlike the real metal; the moments lower that metal by about 8 meV per Sr atom), fcc Ac, tetragonal Pa and black P (measured enthalpies usually start from red P or else from white P, which lies higher).", "No moments survive from a start with parallel spins.", "The band gap is indirect, from the zone-boundary point k = (0.5, 0, −0.5) to Γ. The least direct gap lies at Γ. Here k is in the reciprocal axes of the conventional cell.", "Spin–orbit coupling changes the gap by at most a third, and on average narrows the direct gaps by under a third of the least one, so the bands are taken not to be inverted by it.", "At its size, the gap in r²SCAN+rVV10 is typically 20 to 40% too narrow, by our tests, and can be under half the real one."]}, "run_times": {"relaxation_and_ground_state": ["The learned potential PET-MAD, first guess at the structure, which DFT may not use (8 atoms): 15 s on 4 vCPUs (AMD EPYC).", "r²SCAN+rVV10 single point, 3 runs (8 atoms): from 58 s (54 k-points) to 1.7 min (168 k-points) on 4 vCPUs (Intel Xeon), summing to 3.9 min.", "r²SCAN+rVV10 single point (8 atoms, 256 k-points): 41 s on 16 vCPUs (Intel Xeon).", "r²SCAN+rVV10 relaxation (8 atoms, 80 k-points, 5 steps): 19 s on 16 vCPUs (AMD EPYC).", "r²SCAN+rVV10 single point with band energies (8 atoms, 120 k-points, bands at 180 k-points): 11 s on 16 vCPUs (AMD EPYC).", "r²SCAN+rVV10 single point with band energies (8 atoms, 120 k-points, bands at 21 k-points): 82 s on 4 vCPUs (Intel Xeon).", "r²SCAN+rVV10+SOC single point with band energies, 2 runs (8 atoms, 54 k-points): 23 s (bands at 11 k-points) and 2.8 min (with a search for the band edges over many further k-points) on 16 vCPUs.", "Together these used 92 vCPU-minutes."]}}